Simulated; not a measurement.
{"formula": "Hf5Mn4Ir", "space_group": "P4/mmm", "property": "relaxed structure and formation energy", "method": {"name": "r²SCAN", "program": "our DFT code", "known_error": "On magnetic metals in our tests, it missed measured formation enthalpies by 0.08 eV per atom and volumes by 2% on average. Its competing phases and elements may have used any of our builds. Put on one zero, their energies agreed within 0.13 meV per atom in nine of ten, but about one magnetic run in fifty ended in another state."}, "notes": ["A learned potential took the relaxation's first steps, and DFT finished it. No distortion of lower symmetry was looked for, except any that an order of spins or orbitals brings, so the crystal may be unstable against one.", "The values with spin–orbit coupling rest on a further run, with no atom moved and the spins started along c. All the others leave it out. In our tests on six compounds, our DFT code and VASP differed by 0.01 eV per atom on average in the coupling's effect on the formation energy.", "The hull is built from a list of measured and predicted phases of these elements, in the same method. Most of those were relaxed by a learned potential and then loosely by DFT, which in a few left the potential's cell as it was.", "In our tests the cohesive energies of 22 transition metals missed by 0.4 eV per atom on average, and a compound carries its elements' errors in proportion.", "The states at the Fermi level are averaged over about 0.1 eV.", "A label such as Hf1 counts that element's sites, in the structure's order.", "The formation energy is relative to hcp Hf, antiferromagnetic δ-Mn (lower in r²SCAN than its usual form) and fcc Ir.", "Our list of phases has no other structure of this formula, so none was compared.", "r²SCAN can give a metal moments that are too large, or that the real one lacks, and can choose the wrong order.", "r²SCAN's large moments on Mn made several metals' volumes over 5% too large in our tests."], "values": {"formation_energy_eV_per_atom": -0.239, "energy_above_hull_meV_per_atom": 120, "cohesive_energy_eV_per_atom": 5.42, "band_gap_eV": 0.0, "states_at_fermi_level_per_eV_per_atom": 0.71, "unenhanced_sommerfeld_coefficient_mJ_per_K2_per_mol_of_atoms": 1.68, "density_g_per_cm3": 13.06, "volume_Å3_per_atom": 16.59, "magnetic_order": "antiferromagnetic", "kind_of_order_is_decided_in_this_method": true, "net_moment_μB_per_formula_unit": 0.0, "formation_energy_with_spin_orbit_eV_per_atom": -0.249, "band_gap_with_spin_orbit_eV": 0.0, "states_at_fermi_level_with_spin_orbit_per_eV_per_atom": 0.73, "dimensions_of_bonding": 3, "is_polar": false, "nearest_neighbours_Å": {"Hf–Mn": 2.72, "Hf–Ir": 2.82}, "neighbours": {"Hf1": "8 Mn at 2.81 Å and 6 Hf (4 at 3.19 and 2 at 3.40 Å)", "Hf2": "8 Mn (4 at 2.72 and 4 at 2.85 Å) and 6 Hf (1 at 3.04, 4 at 3.19 and 1 at 3.40 Å)", "Hf3": "4 Mn at 2.72 Å, 4 Ir at 2.82 Å and 6 Hf (1 at 3.04, 4 at 3.19 and 1 at 3.37 Å)", "Mn1": "8 Hf (4 at 2.81 and 4 at 2.85 Å) and 6 Mn (4 at 3.19, 1 at 3.26 and 1 at 3.33 Å)", "Mn2": "8 Hf at 2.72 Å, 5 Mn (4 at 3.19 and 1 at 3.26 Å) and 1 Ir at 3.20 Å", "Ir": "8 Hf at 2.82 Å, 4 Ir at 3.19 Å and 2 Mn at 3.20 Å"}, "lowest_mixture_of_other_formulas": [{"formula": "HfMn2", "space_group": "P6_3/mmc", "share_of_atoms": 0.6, "formation_energy_eV_per_atom": -0.192, "structure_is_from": "the Materials Project"}, {"formula": "Hf2Ir", "space_group": "Pnma", "share_of_atoms": 0.3, "formation_energy_eV_per_atom": -0.812, "structure_is_from": "OQMD"}, {"formula": "Hf", "share_of_atoms": 0.1}], "energy_above_that_mixture_meV_per_atom": 120}, "structure": {"cell": {"a": 3.195, "c": 16.252}, "sites": [["Hf", "1a", 0, 0, 0], ["Hf", "2g", 0, 0, 0.2095], ["Hf", "2g", 0, 0, 0.3964], ["Mn", "2h", 0.5, 0.5, 0.1025], ["Mn", "2h", 0.5, 0.5, 0.3028], ["Ir", "1d", 0.5, 0.5, 0.5]], "relaxed_in": "r²SCAN", "before_relaxation": {"source": "a calculated one from the Alexandria database", "space_group": "P4/mmm", "cell": {"a": 3.182, "c": 15.979}, "sites": [["Hf", "1a", 0, 0, 0], ["Hf", "2g", 0, 0, 0.1988], ["Hf", "2g", 0, 0, 0.3927], ["Mn", "2h", 0.5, 0.5, 0.0979], ["Mn", "2h", 0.5, 0.5, 0.2981], ["Ir", "1d", 0.5, 0.5, 0.5]]}}, "run_times": {"relaxation_and_ground_state": ["The learned potential PET-OMat, first guess at the structure, which DFT may not use (10 atoms): 11 s on 4 vCPUs (AMD EPYC).", "Our DFT code, r²SCAN single point, 3 runs (10 atoms, spin-polarised): from 63 s (256 k-points, light settings) to 3.2 min (50 k-points) on 4 vCPUs (AMD EPYC), summing to 5.4 min.", "Our DFT code, r²SCAN single point, 2 runs (20 atoms, 144 k-points, spin-polarised, light settings): 4.2 to 5.5 min each on 16 vCPUs (AMD EPYC).", "Our DFT code, r²SCAN relaxation, 4 runs (10 atoms): from 8 s (256 k-points, 6 steps) to 39 s (256 k-points, spin-polarised, 6 steps) on 16 vCPUs (AMD EPYC), summing to 1.9 min.", "Our DFT code, r²SCAN single point, 11 runs (10 atoms): from 12 s (288 k-points, light settings) to 75 s (512 k-points, spin-polarised) on 4 vCPUs (AMD EPYC), summing to 8.0 min.", "Our DFT code, r²SCAN single point, 8 runs (20 atoms, spin-polarised, light settings): from 21 s to 60 s (both of those: 144 k-points) on 16 vCPUs, summing to 4.7 min.", "Our DFT code, r²SCAN relaxation (20 atoms, 128 k-points, spin-polarised, 8 steps): 3.2 min on 16 vCPUs (AMD EPYC).", "Our DFT code, r²SCAN single point with band energies (10 atoms, 512 k-points, bands at 162 k-points, spin-polarised): 60 s on 16 vCPUs (Intel Xeon).", "Our DFT code, r²SCAN single point with density of states (10 atoms, 162 k-points, 1,296-point k-mesh for the density of states, spin-polarised): 21 s on 16 vCPUs (AMD EPYC).", "Our DFT code, r²SCAN+SOC single point with density of states (10 atoms, 162 k-points, 1,296-point k-mesh for the density of states): 51 s on 16 vCPUs (AMD EPYC).", "Together these used 6.7 vCPU-hours."]}}